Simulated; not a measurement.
{"formula": "Sr4RhAu", "space_group": "P4/mmm", "property": "relaxed structure and formation energy", "method": {"name": "r²SCAN", "program": "dft", "known_error": "On alloys and other crystals with few anions or none in our tests, it missed measured formation enthalpies by 0.05 eV per atom and volumes by 1.5% on average. Its competing phases and elements may have used any of our builds. Put on one zero, their energies agreed within 0.13 meV per atom in nine of ten, but about one magnetic run in fifty ended in another state."}, "notes": ["A learned potential took the relaxation's first steps, and DFT finished it. No distortion of lower symmetry was looked for, except any that an order of spins or orbitals brings, so the crystal may be unstable against one.", "The values with spin–orbit coupling rest on a further run, with no atom moved. All the others leave it out.", "The hull is built from a list of measured and predicted phases of these elements, in the same method. Most of those were relaxed by a learned potential and then loosely by DFT, which in a few left the potential's cell as it was.", "In our tests the cohesive energies of 22 transition metals missed by 0.4 eV per atom on average, and a compound carries its elements' errors in proportion.", "The states at the Fermi level are averaged over about 0.1 eV.", "The formation energy is relative to fcc Sr (ferromagnetic in r²SCAN, unlike the real metal; the moments lower that metal by about 8 meV per Sr atom), fcc Rh and fcc Au.", "Our list of phases has no other structure of this formula, so none was compared."], "structure": {"cell": {"a": 5.247, "c": 7.48}, "sites": [["Sr", "4i", 0, 0.5, 0.2379], ["Rh", "1a", 0, 0, 0], ["Au", "1d", 0.5, 0.5, 0.5]], "relaxed_in": "r²SCAN", "before_relaxation": {"source": "a calculated one from the Alexandria database", "space_group": "P4/mmm", "cell": {"a": 5.286, "c": 7.544}, "sites": [["Sr", "4i", 0, 0.5, 0.2378], ["Rh", "1a", 0, 0, 0], ["Au", "1d", 0.5, 0.5, 0.5]]}}, "values": {"formation_energy_eV_per_atom": -0.375, "energy_above_hull_meV_per_atom": 28, "cohesive_energy_eV_per_atom": 3.05, "band_gap_eV": 0.0, "states_at_fermi_level_per_eV_per_atom": 0.21, "unenhanced_sommerfeld_coefficient_mJ_per_K2_per_mol_of_atoms": 0.49, "density_g_per_cm3": 5.24, "volume_Å3_per_atom": 34.32, "magnetic_order": "none", "formation_energy_with_spin_orbit_eV_per_atom": -0.378, "band_gap_with_spin_orbit_eV": 0.0, "states_at_fermi_level_with_spin_orbit_per_eV_per_atom": 0.17, "dimensions_of_bonding": 3, "is_polar": false, "nearest_neighbours_Å": {"Sr–Rh": 3.17, "Sr–Au": 3.27}, "neighbours": {"Sr": "2 Rh at 3.17 Å, 2 Au at 3.27 Å and 6 Sr (1 at 3.56, 4 at 3.71 and 1 at 3.92 Å)", "Rh": "8 Sr at 3.17 Å [cube]", "Au": "8 Sr at 3.27 Å [cube]"}, "lowest_mixture_of_other_formulas": [{"formula": "Sr5Rh2", "space_group": "C2/c", "share_of_atoms": 0.583, "formation_energy_eV_per_atom": -0.195, "structure_is_from": "Alexandria"}, {"formula": "Sr3Au2", "space_group": "R-3", "share_of_atoms": 0.417, "formation_energy_eV_per_atom": -0.693, "structure_is_from": "the Materials Project"}], "energy_above_that_mixture_meV_per_atom": 28}, "notes_on_the_results": {"notes": ["No lower state came from starting with parallel spins.", "It has no gap, as the valence and conduction bands overlap, by at least 0.40 eV.", "With spin–orbit coupling it has no gap, as the valence and conduction bands overlap by at least 0.15 eV. Without it there is none, as they overlap by at least 0.40 eV. The two overlaps come from different k-points, so a change in them needn't all be the coupling's."]}, "run_times": {"relaxation_and_ground_state": ["The learned potential PET-MAD, first guess at the structure, which DFT may not use (6 atoms): 13 s on 4 vCPUs (AMD EPYC).", "r²SCAN single point, 5 runs (6 atoms): from 8 s (150 k-points, light settings) to 13 s (150 k-points, spin-polarised, light settings) on 4 vCPUs (AMD EPYC), summing to 53 s.", "r²SCAN relaxation (6 atoms, 245 k-points, 4 steps): 14 s on 4 vCPUs (AMD EPYC).", "r²SCAN single point with band energies, 3 runs (6 atoms, 216 k-points): from 10 s (bands at 10 k-points) to 20 s (bands at 123 k-points) on 4 vCPUs (AMD EPYC), summing to 45 s.", "r²SCAN single point with band energies (6 atoms, 216 k-points, bands at 344 k-points): 10 s on 16 vCPUs (AMD EPYC).", "r²SCAN single point with density of states (6 atoms, 108 k-points, 864-point k-mesh for the density of states): 14 s on 4 vCPUs (AMD EPYC).", "r²SCAN+SOC single point with density of states (6 atoms, 108 k-points, 864-point k-mesh for the density of states): 18 s on 16 vCPUs (AMD EPYC).", "r²SCAN+SOC single point with band energies (6 atoms, 108 k-points, bands at 14 k-points): 18 s on 4 vCPUs (AMD EPYC).", "Together these used 18 vCPU-minutes."]}}